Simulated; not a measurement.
{"formula": "Sc4Rh3Pd", "space_group": "R-3m", "property": "plasma frequency and Fermi velocity", "method": {"name": "r²SCAN", "program": "The DFT code and BoltzTraP2 26.3.1", "known_error": "In our tests on 28 metals, its plasma frequencies missed the measured ones by 13% in the median and were mostly too high, most of all in the magnets Fe and FeSn, at 1.7 and 2.6 times the measured."}, "notes": ["BoltzTraP2 interpolated the bands from 1248 irreducible k-points. The sums over the Fermi surface are at 300 K, without spin–orbit coupling. The plasma frequency is Drude's, unscreened. All electrons are taken to have one mean free path λ, which isn't calculated. Correlations that make electrons heavier are left out."], "values": {"plasma_frequency_eV": 5.04, "rms_fermi_velocity_1e5_m_per_s": 5.4, "resistivity_times_mean_free_path_1e-16_ohm_m2": 11.2, "lowest_plasma_frequency_eV": 5.0, "highest_plasma_frequency_eV": 5.06, "resistivity_times_mean_free_path_along_best_axis_1e-16_ohm_m2": 11.2, "resistivity_times_mean_free_path_along_worst_axis_1e-16_ohm_m2": 11.4}, "structure": {"cell": {"a": 4.571, "c": 22.367}, "sites": [["Sc", "6c", 0, 0, 0.1235], ["Sc", "6c", 0, 0, 0.3736], ["Rh", "3a", 0, 0, 0], ["Rh", "6c", 0, 0, 0.25], ["Pd", "3b", 0, 0, 0.5]], "relaxed_in": "r²SCAN", "starting_structure": "a calculated one from the Alexandria database"}, "ground_state": {"method": "r²SCAN", "program": "dft", "energy_above_hull_meV_per_atom": 16, "magnetic_order": "none"}, "notes_on_the_results": {"notes": ["The plasma frequency is 5.06 eV in the ab plane and 5.00 along c, with a root mean square of 5.04. On their own k-mesh, these sums have 0.56 states per eV and atom at the Fermi level.", "The resistivity times λ is 11.2 × 10⁻¹⁶ Ω m² in the ab plane and 11.4 along c, with a harmonic mean of 11.2.", "The remaining notes are on the crystal's structure and ground state.", "Another structure of this formula, one built by analogy with a form of Sc₄NiRh₃, in space group P4/mmm, lies 8 meV per atom below the crystal."]}, "run_times": {"this_property": ["r²SCAN single point with band energies (8 atoms, 392 k-points, bands at 58 k-points): 15 s on 4 vCPUs (AMD EPYC).", "r²SCAN single point with band energies, 6 runs (8 atoms, 392 k-points): from 10 s (bands at 169 k-points) to 22 s (bands at 1,248 k-points) on 16 vCPUs (AMD EPYC), summing to 86 s.", "BoltzTraP2, band interpolation and Boltzmann transport, 4 runs (8 atoms, 4 bands): from 5 s (58 irreducible k-points) to 11 s (1,248 irreducible k-points) on 4 vCPUs (AMD EPYC), summing to 31 s.", "Together these used 26 vCPU-minutes."]}}